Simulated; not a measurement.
{"formula": "Ca2PdO4", "space_group": "Pbam", "property": "point defect", "of": {"defect": "Ca on Pd's site"}, "method": {"name": "r²SCAN supercell at one k-point, searched from several starting structures in PBEsol, corrected for its size, and set against HSE06's band edges", "program": "VASP 6.6.1, with our DFT code for the band edges and the permittivity, and pydefect 0.10.1 for the correction", "known_error": "This sort of defect wasn't checked systematically, but donors' levels deeper than 0.1 eV were 0.4 eV from measured ones on average, and anion vacancies' 0.6 eV, and localised holes were up to 0.8 eV too deep; formation energies were 0.5 eV off for Schottky and Frenkel pairs, nearly all in halides, and a like calculation of neutral oxygen vacancies was 0.8 eV off."}, "notes": ["Charges from 0 to −2 were calculated, in a supercell of 84 atoms whose images lie 11.0 Å apart. There, at one mean-value k-point, away from Γ, VASP relaxed nine defect structures with PBEsol, and then, with r²SCAN, the best at each charge that the defect held. A relaxation stops, often at its first step in the second functional, once it is predicted to gain under 4 meV more in the first or 8 meV in the second, and that gain is counted. One that runs out of steps may have up to 50 meV left. The size correction (after Kumagai and Oba) uses a static permittivity of 11.3 to 13.7 by axis.", "Only the nearest neighbours are listed, so longer bonds may be left out. In such a compound of Pd, HSE06's gap may be too wide as well as too narrow, and the levels' depths err with it. The edges' error also passes into the formation energies of charged states, and of those with a shallow or localised carrier."], "caution": "Some of these results are doubtful; see the notes after them.", "structure": {"cell": {"a": 5.756, "b": 9.422, "c": 3.204}, "sites": [["Ca", "4g", 0.0825, 0.3151, 0], ["Pd", "2b", 0, 0, 0.5], ["O", "4g", 0.213, 0.0488, 0], ["O", "4h", 0.1334, 0.8029, 0.5]], "relaxed_in": "r²SCAN", "starting_structure": "a calculated one from the Open Quantum Materials Database"}, "values": {"host_band_gap_eV": 2.44, "stable_charges": [0, -1, -2], "further_charges_may_be_stable": true, "transition_levels": [{"charges": "0/-1", "above_valence_band_eV": null, "below_conduction_band_eV": null}, {"charges": "-1/-2", "above_valence_band_eV": 0.76, "below_conduction_band_eV": 1.68, "kind": "hole localised at the defect"}], "formation_energy_with_fermi_level_at_valence_band_top_eV": {"0": null, "-1": 3.98, "-2": 4.74}, "formation_energy_with_fermi_level_in_mid_gap_eV": 2.3, "growth_for_these_energies": {"chemical_potentials_from_elements_at_0_K_eV": {"Ca": -5.9, "Pd": -0.86}, "in_equilibrium_with": ["solid Ca₄PdO₆ from the Materials Project", "solid CaPd₃O₄ from the Materials Project"]}, "unpaired_electrons": {"-1": 1, "-2": 0}, "capture_of_a_carrier": {"charge_before": -1, "captures": "electron", "zero_phonon_line_eV": 1.68, "relaxation_energy_eV": 0.38, "mean_phonon_energy_meV": 61, "huang_rhys_factor": 6.2, "classical_barrier_to_nonradiative_capture_eV": 1.1, "emission_peak_if_radiative_eV": 1.29, "emission_width_at_300_K_eV": 0.4}}, "ground_state": {"method": "r²SCAN", "program": "our DFT code", "energy_above_hull_meV_per_atom": 0, "magnetic_order": "none"}, "notes_on_the_results": {"notes": ["Aligned by the mean electrostatic potential, HSE06's valence-band top lies 0.99 eV below r²SCAN's, and its conduction-band bottom 0.42 eV above r²SCAN's, whose gap is 1.03 eV with the supercell's settings. Unless it is said below, a deep level stays put while those edges move, so its depth changes by that edge's shift.", "The level (0/−1) isn't given: a further hole may well be held like the one before it, but this method can't show how deeply. At the level (−1/−2) the hole is localised on and around one Pd (one with 6 O neighbours). Its energy is taken from the orbital that it empties, in the distorted cell with that orbital filled, since r²SCAN would spread it out, and moves with the valence-band top from r²SCAN to HSE06. It isn't known whether the defect can turn positive.", "At a charge of −2, it has 6 O at 2.21 to 2.36 Å, where Pd had 6 O at 2.01 to 2.07 Å. At a charge of −1 the defect has the localised hole. 36% of its orbital is on one Pd, with 24% on one O nearby. The Pd's 6 bonds to O, of 2.02 to 2.09 Å, shorten by between 0.00 and 0.08 Å.", "At a charge of 0 it or the atoms near it can rearrange, but the best such structure that was found misses being stable by 0.34 eV where it comes nearest: it has 6 O at 2.12 to 2.43 Å, where Pd had 6 O at 2.01 to 2.07 Å, and lies 0.4 Å off the site, and one O atom has moved 0.9 Å off its site, and two O have formed a bond of 1.53 Å.", "By these energies the crystal can't form from O₂ at 1000 K and 1 bar (−1.10 eV for O), so the growth that needs the least of that gas is taken, whether or not it is the best.", "At a charge of −1 the defect can capture an electron from the conduction-band bottom, which frees 1.68 eV. The atoms then move, by 1.0 amu^½ Å in mass-weighted distance, and give 0.38 eV to phonons, so the emission peaks at 1.29 eV. Of that relaxation, 0.17 eV is the correction for the cell's size, mostly for the ions' polarisation beyond it. The motion and its forces are only those within the cell. By the forces that set off that motion, the phonons' mean energy is 61 meV, and so the Huang–Rhys factor is 6.2. That makes the band 0.36 eV wide at half its height in the cold, and 0.40 eV at 300 K. The two states' parabolas cross 1.1 eV up, which is the classical barrier to capture without light. Any error in HSE06's gap passes into these energies. Stiff modes rule the phonons' mean energy, so the Huang–Rhys factor is a lower bound. The electron is taken from its band's edge, though by this method it first traps itself in this crystal, by 0.42 eV, which would lower the zero-phonon line by as much. In our tests in GaN, this method's emission peaks were 0.15 to 0.9 eV too low.", "These further numbers aren't settled. By r²SCAN's own states, at 0 and −2, without the trapped one, (0/−2) lies 0.29 eV above the valence-band top.", "These numbers aren't settled, and are only for information. With the Fermi level at the valence-band top, the formation energy came out at 3.82 eV or less at a charge of 0. A bound isn't a run's energy, but that of the next charge with a weakly bound carrier added.", "With the Fermi level less than 0.07 eV below the conduction-band bottom its energy is below zero, so it would form until it had pushed the Fermi level back.", "The remaining notes are on the crystal's structure and ground state.", "In our tests on compounds of Rh, Ir, Pd, Pt or Au with oxygen or a halogen, so narrow a gap in r²SCAN was typically 45 to 65% narrower than HSE06's, which may itself be too wide."]}, "run_times": {"this_property": ["Our DFT code, r²SCAN single point (14 atoms, 60 k-points): 8 s on 4 vCPUs (AMD EPYC).", "Our DFT code, HSE06 single point with band energies (14 atoms, 135 k-points, bands at 3 k-points): 88 s on 16 vCPUs (AMD EPYC).", "Our DFT code, r²SCAN single point with band energies (14 atoms, 135 k-points, bands at 4 k-points): 10 s on 4 vCPUs (AMD EPYC).", "Our DFT code, r²SCAN DFPT Γ-point phonons, permittivity and Born charges with their ground state (14 atoms, 120 k-points, further k-points of its own for the field's response): 54 s on 16 vCPUs (AMD EPYC).", "pydefect, finite-size charge corrections, 14 runs: 2 to 3 s each on 4 vCPUs, summing to 31 s.", "Its runs, timed or not, include those on the perfect crystal, and any on an element, but not those behind its hull of competing phases."]}}